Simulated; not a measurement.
{"formula": "TlAlSi3O8", "space_group": "P-1", "property": "orbital make-up of the electronic states", "method": {"name": "r²SCAN, with Löwdin's projections of the states", "program": "our DFT code", "known_error": "In our tests on 61 crystals, our DFT code and VASP agreed within 0.05 eV on a centre and 1 point on a share nine times in ten, but another choice of orbitals often changes a share by 10 to 60% of itself, and typically moves a centre by 0.1 eV, or by 0.3 for an early metal's d and 0.7 for a metal's p."}, "notes": ["Our DFT code projects the states on free atoms' orbitals, made orthogonal by Löwdin's method, and our own script averages over energy, so counts and shares are approximate.", "A shell's centre is the mean energy of the middle 80% of its filled states, over all its element's atoms, and its marks are the means around their 10% and 90% points. Its count includes its share of the bonds, so a formally empty shell has one too.", "What a shell has below the lowest energy that is counted, as in the 2s bands of N, O and F, is left out, so its count can be short.", "Energies are from the valence-band top, and states are counted down to −12 eV, or −17 for Tl 6s. A shell may have gaps between its marks, so its centre is a mean and needn't be a level. Weight in a distant band can pull a mark far out, and the centre too.", "The shares of the highest filled and the lowest empty state are means over any states that are degenerate with them. Those within 0.3 eV can differ, since a flatter band nearby can outweigh that state.", "The rest of the states lies in shells that aren't named, such as most elements' outer s, or in no orbital, as between the atoms.", "These states are calculated without spin–orbit coupling, which would split Tl 6p.", "The remaining notes are on the crystal's structure and ground state.", "The gap in r²SCAN is typically 20 to 30% too narrow, by our tests.", "With spin–orbit coupling a gap in r²SCAN is usually too narrow, so it needn't be nearer the real one than the gap without."], "structure": {"cell": {"a": 7.272, "b": 7.721, "c": 8.013, "alpha": 111.27, "beta": 105.28, "gamma": 104.3}, "sites": [["Tl", "2i", 0.1517, 0.2991, 0.2782], ["Al", "2i", 0.2147, 0.8177, 0.2005], ["Si", "2i", 0.2326, 0.1952, 0.8231], ["Si", "2i", 0.3337, 0.6009, 0.8433], ["Si", "2i", 0.3463, 0.8337, 0.6007], ["O", "2i", 0.0199, 0.1495, 0.8526], ["O", "2i", 0.2104, 0.6614, 0.9779], ["O", "2i", 0.2341, 0.9888, 0.6737], ["O", "2i", 0.2543, 0.7216, 0.3671], ["O", "2i", 0.2717, 0.3582, 0.7393], ["O", "2i", 0.2756, 0.6569, 0.6648], ["O", "2i", 0.4081, 0.0549, 0.2996], ["O", "2i", 0.4174, 0.2883, 0.0364]], "relaxed_in": "r²SCAN", "starting_structure": "a calculated one from the Materials Project"}, "values": {"filled_shells": {"Tl 6s": {"electrons_per_atom": 1.9, "centre_eV": -1.85, "lower_mark_eV": -4.0, "upper_mark_eV": -0.1}, "Tl 6p": {"electrons_per_atom": 0.4, "centre_eV": -2.3, "lower_mark_eV": -4.0, "upper_mark_eV": -0.9}, "Al 3p": {"electrons_per_atom": 0.7, "centre_eV": -3.53, "lower_mark_eV": -5.2, "upper_mark_eV": -1.3}, "Si 3p": {"electrons_per_atom": 0.9, "centre_eV": -4.62, "lower_mark_eV": -6.9, "upper_mark_eV": -2.1}, "O 2p": {"electrons_per_atom": 5.2, "centre_eV": -2.72, "lower_mark_eV": -6.4, "upper_mark_eV": -0.6}}, "shares_within_0.3_eV_of_the_valence_band_top_percent": {"O 2p": 79, "Tl 6s": 18, "the rest": 2}, "shares_within_0.3_eV_of_the_conduction_band_bottom_percent": {"Tl 6p": 81, "O 2p": 6, "Al 3p": 2, "Si 3p": 2, "the rest": 9}, "shares_of_the_highest_filled_state_percent": {"O 2p": 77, "Tl 6s": 21, "Tl 6p": 1, "the rest": 2}, "shares_of_the_lowest_empty_state_percent": {"Tl 6p": 79, "O 2p": 4, "Al 3p": 3, "Si 3p": 1, "Tl 6s": 1, "the rest": 12}}, "ground_state": {"method": "r²SCAN", "program": "our DFT code", "energy_above_hull_meV_per_atom": 0, "magnetic_order": "none"}, "run_times": {"this_property": ["Our DFT code, r²SCAN single point with density of states (26 atoms, 4×4×4 k-mesh, 648-point k-mesh for the density of states): 2.4 min on 16 vCPUs (Intel Xeon)."]}}